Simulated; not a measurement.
{"formula": "Sc2Ni3RhSi4", "space_group": "P-4m2", "property": "electric field gradients and quadrupole couplings", "method": {"name": "r²SCAN", "program": "our DFT code", "known_error": "In our tests on 74 crystals, 83 quadrupole couplings of various elements lay typically 10% from the measured ones, and within 25% four times in five, though small ones can be far off."}, "notes": ["The gradients are for atoms at rest. Vzz is the tensor's principal value of largest size. A coupling is the size of eQVzz/h, for the isotope's tabulated quadrupole moment Q (Stone, IAEA, INDC(NDS)-0833, 2021). A site's number counts its element's sites in the structure's order."], "caution": "Some of these results are doubtful; see the notes after them.", "values": {"sites": {"Sc": {"Vzz_1e21_V_per_m2": 1.59, "asymmetry": 0.08, "Vzz_axis": "along c", "isotope": "45Sc", "quadrupole_coupling_size_MHz": 8.44, "highest_NQR_line_MHz": 1.81}, "Ni1": {"Vzz_1e21_V_per_m2": -0.54, "asymmetry": 0.0, "isotope": "61Ni", "quadrupole_coupling_size_MHz": 2.12, "highest_NQR_line_MHz": 1.06}, "Ni2": {"Vzz_1e21_V_per_m2": 0.65, "asymmetry": 0.81, "isotope": "61Ni", "quadrupole_coupling_size_MHz": 2.54, "highest_NQR_line_MHz": 1.4}, "Rh": {"Vzz_1e21_V_per_m2": -1.83, "asymmetry": 0.0}, "Si1": {"Vzz_1e21_V_per_m2": -2.66, "asymmetry": 0.0}, "Si2": {"Vzz_1e21_V_per_m2": -2.57, "asymmetry": 0.0}, "Si3": {"Vzz_1e21_V_per_m2": -1.81, "asymmetry": 0.85}}}, "structure": {"cell": {"a": 3.809, "c": 9.63}, "sites": [["Sc", "2g", 0, 0.5, 0.259], ["Ni", "1a", 0, 0, 0], ["Ni", "2g", 0, 0.5, 0.6284], ["Rh", "1b", 0.5, 0.5, 0], ["Si", "1c", 0.5, 0.5, 0.5], ["Si", "1d", 0, 0, 0.5], ["Si", "2g", 0, 0.5, 0.8584]], "relaxed_in": "r²SCAN", "starting_structure": "a guess, made by putting other elements into another crystal's structure, and relaxing or resizing it with learned potentials"}, "ground_state": {"method": "r²SCAN", "program": "our DFT code", "energy_above_hull_meV_per_atom": 0, "magnetic_order": "none"}, "notes_on_the_results": {"notes": ["The gradient at Ni1 and Ni2 is less sure than the known error says. In our repeats of gradients over 0.3 × 10²¹ V/m² that passed our other checks, our DFT code's and VASP's sizes differed by over a quarter at 17 of 48 sites of Ni and 12 of 44 of Ir, against 4% of all others.", "At Ni1, Ni2, Rh, Si1, Si2 and Si3, a coarser mesh of k-points may change the gradient by up to a quarter, or by 0.04 × 10²¹ V/m² where it is small.", "Where the asymmetry is near 1, Vzz's sign and axis say little."]}, "run_times": {"this_property": ["Our DFT code, r²SCAN single point with electric field gradients (10 atoms, 2,700 k-points): 28 s on 16 vCPUs (AMD EPYC).", "Our DFT code, r²SCAN single point with electric field gradients (10 atoms, 1,352 k-points): 57 s on 4 vCPUs (AMD EPYC).", "Together these used 11 vCPU-minutes."]}}